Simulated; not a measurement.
{"formula": "SrCaCoF7", "space_group": "Pnma", "property": "surface energy and band edges", "of": {"face": "(0 0 1)", "terminations": ["F, with Co at 0.34 Å beneath it as cut", "F, with Co at 0.34 Å beneath it as cut"]}, "method": {"name": "r²SCAN+U (U = 2.3 eV on Co) on a slab", "program": "dft"}, "notes": ["The cut breaks 10.4 Co–F (1.87 to 1.94 Å) and 6.9 Sr–F (2.50 Å) bonds per nm², for the two new faces together.", "The slab's two sides end in the same planes, but their atoms may lie differently, so its energy and stress are their means, and any pair of numbers has one for each.", "In the slab, the orbitals that have a U started from the crystal's own filling. The free atoms were slightly shaken. The outer ions' other fillings weren't searched, and one may lie lower.", "The slab is bare and stoichiometric. A learned potential (PET-OMat) chose its cut and starting positions, from which r²SCAN+U relaxed it.", "The remaining notes are on the crystal's structure and ground state.", "In our tests on five chlorides and bromides, the gap in r²SCAN with a U was up to 1.5 eV too narrow. We have tested no fluoride, whose gap may be several eV too narrow.", "r²SCAN+U can choose the wrong magnetic order, or give one to a crystal that really has none."], "caution": "Some of these results are doubtful; see the notes after them.", "structure": {"cell": {"a": 7.923, "b": 7.282, "c": 9.875}, "sites": [["Sr", "4c", 0.1931, 0.25, 0.1099], ["Ca", "4c", 0.3789, 0.25, 0.7552], ["Co", "4c", 0.1795, 0.25, 0.4448], ["F", "4c", 0.1242, 0.25, 0.8625], ["F", "4c", 0.384, 0.25, 0.3566], ["F", "4c", 0.4638, 0.25, 0.9796], ["F", "8d", 0.1082, 0.0627, 0.3147], ["F", "8d", 0.2401, 0.5758, 0.0791]], "relaxed_in": "r²SCAN+U (U = 2.3 eV on Co)", "starting_structure": "a guess, made by putting other elements into another crystal's structure, and relaxing or resizing it with learned potentials", "slab": {"atoms": 80, "thickness_A": 19.7, "surface_cell": {"a": 7.28, "b": 7.92, "gamma": 90.0}}}, "values": {"mean_surface_energy_J_per_m2": null, "ionisation_energy_eV": null, "electron_affinity_eV": null}, "ground_state": {"method": "r²SCAN+U", "program": "dft", "energy_above_hull_meV_per_atom": 5, "magnetic_order": "antiferromagnetic"}, "notes_on_the_results": {"notes": ["The slab, or the cell that it's set against, may not have kept the crystal's state of spins and orbitals. So its figures are unreliable, and none is given as a value."], "on_the_method": {"known_error": "None applies, since it gives no value."}}, "run_times": {"this_property": ["The learned potential PET-OMat, first guess at the structure, which DFT may not use (40 atoms): 15 s on 4 vCPUs (AMD EPYC).", "The learned potential PET-OMat, screening and relaxations of candidate slabs, 4 runs: from 2.4 min (at most 96 atoms, 1 face) to 16 min (at most 200 atoms, 7 faces) on 16 vCPUs (AMD EPYC), summing to 28 min.", "r²SCAN+U relaxation in a fixed cell, 10 runs (spin-polarised): from 2.3 min (40 atoms, 3×3×3 k-mesh, 5 steps) to 52 min (80 atoms, 9 k-points, cell with vacuum, 19 steps) on 16 vCPUs, summing to 2.2 h.", "r²SCAN+U single point, 13 runs (spin-polarised): from 55 s (40 atoms, 36 k-points) to 12 min (120 atoms, 9 k-points, cell with vacuum) on 16 vCPUs (Intel Xeon), summing to 48 min.", "r²SCAN+U single point with band energies, 4 runs (spin-polarised): from 50 s (40 atoms, 3×3×3 k-mesh, bands at 1 k-point) to 17 min (120 atoms, 9 k-points, bands at 17 k-points, cell with vacuum) on 16 vCPUs, summing to 40 min.", "HSE06 single point with band energies (40 atoms, 3×3×3 k-mesh, bands at 3 k-points, spin-polarised): 4.9 min on 32 vCPUs (Intel Xeon).", "HSE06 single point, with its SCF unconverged, 3 runs (80 atoms, 4 k-points, spin-polarised, cell with vacuum): 19 to 25 min each on 32 vCPUs (Intel Xeon), summing to 66 min.", "HSE06 single point, 2 runs (80 atoms, 4 k-points, spin-polarised, cell with vacuum): 4.6 to 4.7 h each on 32 vCPUs (Intel Xeon).", "HSE06 single point, unfinished (80 atoms, 4 k-points, spin-polarised, cell with vacuum): 5.0 h on 32 vCPUs (Intel Xeon).", "Together these used 562 vCPU-hours.", "These runs were for 4 cuts of its faces together."]}}